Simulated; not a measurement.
{"formula": "Sb2Te3", "space_group": "R-3m", "property": "point defect", "of": {"defect": "Sn on Sb's site"}, "method": {"name": "HSE06 supercell at one k-point, with the atoms relaxed from where r²SCAN+rVV10 left them after a search in PBEsol, and corrected for its size, with r²SCAN+rVV10's changes of energy in a larger supercell of 95 atoms", "program": "VASP 6.6.1, with our DFT code for the band gap and the permittivities, and pydefect 0.10.1 for the correction", "known_error": "Twenty donors' levels were 0.13 eV from measured ones on average, but the eight deeper than 0.1 eV were 0.3 off and the worst 1.2; those tests had no larger supercell and no relaxation in the hybrid."}, "notes": ["Only the nearest neighbours are listed, so longer bonds may be left out.", "A shallow level's depth isn't the hybrid's own, since the model takes its mass and permittivity from the study in r²SCAN.", "The remaining notes are on the crystal's structure and ground state.", "The ground state's two gaps alone don't show whether spin–orbit coupling has inverted the bands.", "Without spin–orbit coupling, a narrow gap in r²SCAN+rVV10 of a compound of Sb, Te, Hg or Tl can be too wide as well as too narrow.", "With spin–orbit coupling a gap in r²SCAN+rVV10 is usually too narrow, unless the bands are inverted, so it needn't be nearer the real one than the gap without."], "caution": "The crystal's structure or ground state is in some doubt; see the notes after the results.", "structure": {"cell": {"a": 4.284, "c": 30.999}, "sites": [["Sb", "6c", 0, 0, 0.3971], ["Te", "3a", 0, 0, 0], ["Te", "6c", 0, 0, 0.2148]], "relaxed_in": "r²SCAN+rVV10", "starting_structure": "a measured one from the Crystallography Open Database"}, "values": {"host_band_gap_eV": 0.45, "stable_charges": [0, -1], "transition_levels": [{"charges": "0/-1", "above_valence_band_eV": 0.0, "below_conduction_band_eV": 0.45, "kind": "shallow acceptor"}]}, "ground_state": {"method": "r²SCAN+rVV10", "program": "our DFT code", "energy_above_hull_meV_per_atom": 0, "magnetic_order": "none"}, "notes_on_the_results": {"notes": ["Charges from +1 to −1 were calculated, in a supercell of 50 atoms whose images lie 11.3 Å apart. There, at one mean-value k-point, away from Γ, VASP relaxed twelve defect structures with PBEsol, and then, with r²SCAN+rVV10, the best at each charge that the defect held. A relaxation stops, often at its first step in the second functional, once it is predicted to gain under 4 meV more in the first or 8 meV in the second, and that gain is counted. One that runs out of steps may have up to 50 meV left. The size correction (after Kumagai and Oba) uses a static permittivity of 26 to over 200 by axis, from our DFT code's perturbation theory with r²SCAN. That functional gives this crystal a direct gap of only 0.31 eV, so the permittivity is a rough one, from a coarse k-mesh that avoids the points of high symmetry.", "VASP then relaxed the perfect cell and two of the defect's structures in HSE06, on the same lattice but without dispersion forces. The perfect cell's atoms moved by up to 0.06 Å, which gained 0.09 eV, and the defect's structures were given the same moves beforehand. The valence-band top is the perfect cell's highest level, moved by r²SCAN's step from its k-point to the true top. The gap of 0.45 eV is HSE06's by our DFT code on r²SCAN's structure, plus the 0.01 eV by which relaxing widened it at the cell's k-point. These values leave out spin–orbit coupling, which narrows the ground state's gap by 0.20 eV.", "With r²SCAN+rVV10, VASP also relaxed the states that are stable or nearly so in a larger supercell, of 95 atoms whose images lie 14.9 Å apart, and corrected them likewise. That changed their energies by +0.02 eV at −1. HSE06 wasn't run in that cell, and its energies at those charges are given the same changes.", "As the Fermi level rises through the gap, the defect's charge goes from 0 to −1. (0/−1) is shallow: no deeper state of its hole was found, and a hydrogen-like model with a calculated band mass of 0.14 free-electron masses binds it by under 0.01 eV. No positive state was found to be stable in the gap.", "Counting from the valence-band top, the study from r²SCAN+rVV10's energies, in HSE06's gap of 0.44 eV on r²SCAN's structure, has (0/−1) shallow, under 0.01 eV from the valence-band top by a hydrogen-like model.", "At a charge of −1, it has 6 Te at 3.06 to 3.22 Å, where Sb had 6 Te at 2.98 to 3.15 Å.", "The defect's own relaxation in HSE06 gained 0.00 eV at 0 and 0.01 eV at −1.", "The remaining notes are on the crystal's structure and ground state.", "Learned potentials relaxed some other structures of this formula and put them higher, and DFT didn't calculate them, so one may still be lower."]}, "run_times": {"this_property": ["Our DFT code, r²SCAN single point, 2 runs (5 atoms): 3 s (64 k-points) and 5 s (338 k-points) on 4 vCPUs (AMD EPYC 9R45).", "Our DFT code, r²SCAN single point with band energies (5 atoms, 169 k-points, bands at 88 k-points): 3 s on 16 vCPUs (Intel Xeon).", "Our DFT code, r²SCAN single point with band energies, 4 runs (5 atoms): from 3 s (121 k-points, bands at 4 k-points) to 5 s (169 k-points, bands at 23 k-points) on 4 vCPUs, summing to 16 s.", "Our DFT code, HSE06 single point with band energies (5 atoms, 100 k-points, bands at 8 k-points): 64 s on 16 vCPUs (AMD EPYC).", "Our DFT code, r²SCAN DFPT permittivity and Born charges with their ground state (5 atoms, 50 k-points): 73 s on 4 vCPUs (AMD EPYC).", "Our DFT code, r²SCAN DFPT Γ-point phonons with their ground state (5 atoms, 50 k-points): 2.5 min on 4 vCPUs (AMD EPYC).", "pydefect, finite-size charge corrections, 13 runs: 2 to 3 s each on 4 vCPUs, summing to 33 s.", "Its runs, timed or not, include those on the perfect crystal, and the semilocal search for the defect's structures."]}}